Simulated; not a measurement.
{"series": "Capture at the levels of Rh_Zn in wurtzite ZnO", "what_changes": "the charge", "about": "These values are gathered from the members' own records, and the series may have further members that aren't given here. A pair of members is compared in the methods that have both. The methods disagree on it if two put it in opposite orders, each by more than any stated margin, and it's otherwise too close to tell if one is within that margin. Signs are counted likewise. A percentage is null where the mean size is within the margin. Agreement between methods doesn't show that they're right.", "quantities": [{"quantity": "the level above the valence band, in eV", "methods_and_checks": ["DFT, in supercells of 120 to 224 sites, with the screened hybrid HSE06, r²SCAN with 1/ε∞ of exact exchange (DD-r²SCAN), the middle-range hybrid HISS and plain r²SCAN. Each has its own band edges and its own curves, along the line between the two charges' minima. A small v is a vacancy. HSE06's levels passed their lab check, missing 55 measured ones, mostly in Si, Ge and GaN, by 0.13 eV on average (10% of the gap), while HISS's and r²SCAN's failed it. HSE06's differences within a host missed by 0.14 eV, nearly their own mean size, its only three in oxides were about 0.4 eV too shallow, and no gate oxide or silicon nitride was checked."], "members": [{"member": "(+2/+1)", "HSE06": 0.76, "DD-r²SCAN": 1.03, "HISS": 0.93}, {"member": "(+1/0)", "note": "Its own record has further notes.", "HSE06": 1.42, "DD-r²SCAN": 1.58, "HISS": 1.68, "r²SCAN": 0.61}]}, {"quantity": "the mean of the two charges' relaxation energies, in eV", "methods_and_checks": ["DFT, in supercells of 120 to 224 sites, with the screened hybrid HSE06, r²SCAN with 1/ε∞ of exact exchange (DD-r²SCAN), the middle-range hybrid HISS and plain r²SCAN. Each has its own band edges and its own curves, along the line between the two charges' minima. A small v is a vacancy. These missed their lab check: 20 in HSE06, mostly in GaN, were too large by 0.17 eV on average (53% of their mean), as an offset and not a factor, though changes within a host were good to 28%."], "members": [{"member": "(+2/+1)", "note": "r²SCAN's rests on an extended curve.", "HSE06": 0.99, "DD-r²SCAN": 1.03, "HISS": 1.14, "r²SCAN": 0.75}, {"member": "(+1/0)", "note": "Its own record has further notes. HSE06's and r²SCAN's rest on an extended curve.", "HSE06": 1.7, "DD-r²SCAN": 1.75, "HISS": 1.91, "r²SCAN": 1.41}], "agreement": {"margin": 0.03, "all methods": {"on_each_member's_sign": {"disagree": 0}, "on_each_pair's_order": {"disagree": 0}}, "DD-r²SCAN against HSE06": {"on_each_member's_sign": {"disagree": 0}, "on_each_pair's_order": {"disagree": 0}, "mean_difference": 0.045, "mean_absolute_difference_as_percent_of_the_mean_size": 3.3, "mean_absolute_difference_in_changes_between_members_as_percent_of_their_mean_size": 1.4}, "HISS against HSE06": {"on_each_member's_sign": {"disagree": 0}, "on_each_pair's_order": {"disagree": 0}, "mean_difference": 0.18, "mean_absolute_difference_as_percent_of_the_mean_size": 13.4, "mean_absolute_difference_in_changes_between_members_as_percent_of_their_mean_size": 8.5}, "r²SCAN against HSE06": {"on_each_member's_sign": {"disagree": 0}, "on_each_pair's_order": {"disagree": 0}, "mean_difference": -0.265, "mean_absolute_difference_as_percent_of_the_mean_size": 19.7, "mean_absolute_difference_in_changes_between_members_as_percent_of_their_mean_size": 7.0}}}, {"quantity": "the classical barrier to capturing an electron, in eV, where the level is in the gap and the curves give one under 2.5", "methods_and_checks": ["DFT, in supercells of 120 to 224 sites, with the screened hybrid HSE06, r²SCAN with 1/ε∞ of exact exchange (DD-r²SCAN), the middle-range hybrid HISS and plain r²SCAN. Each has its own band edges and its own curves, along the line between the two charges' minima. A small v is a vacancy. These missed their lab check: half of 16 in HSE06 were 0.12 to 2.3 eV where the measured activation energy is under 0.09, so a high one doesn't show that the real capture is slow."], "members": [{"member": "(+2/+1)", "note": "DD-r²SCAN's and r²SCAN's rest on an extended curve.", "r²SCAN": 0.03}, {"member": "(+1/0)", "note": "Its own record has further notes.", "DD-r²SCAN": 0.05, "HISS": 0.08}]}, {"quantity": "the classical barrier to capturing a hole, in eV, where the level is in the gap and the curves give one under 2.5", "methods_and_checks": ["DFT, in supercells of 120 to 224 sites, with the screened hybrid HSE06, r²SCAN with 1/ε∞ of exact exchange (DD-r²SCAN), the middle-range hybrid HISS and plain r²SCAN. Each has its own band edges and its own curves, along the line between the two charges' minima. A small v is a vacancy. These missed their lab check: half of 16 in HSE06 were 0.12 to 2.3 eV where the measured activation energy is under 0.09, so a high one doesn't show that the real capture is slow."], "members": [{"member": "(+2/+1)", "note": "DD-r²SCAN's rests on an extended curve.", "HSE06": 0.01, "DD-r²SCAN": 0.0, "HISS": 0.01}, {"member": "(+1/0)", "note": "Its own record has further notes. HSE06's and r²SCAN's rest on an extended curve.", "HSE06": 0.03, "DD-r²SCAN": 0.09, "HISS": 0.04}]}]}